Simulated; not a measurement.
{"formula": "BaSe2O5", "space_group": "P2_1/c", "property": "refractive index and optical absorption", "method": {"name": "r²SCAN by independent particles, moved to HSE06's gap, without excitons, local fields, phonons or spin–orbit coupling", "program": "dft", "known_error": "In our tests on 54 crystals with direct gaps over 1.2 eV, it missed the refractive index measured below the gap by 3% on average, while Abbe numbers were about a quarter too high, and absorption near the edge was often only half the measured."}, "notes": ["Coordinates of k are in the reciprocal axes of the conventional cell.", "The remaining notes are on the crystal's structure and ground state.", "The gap in r²SCAN is typically 20 to 30% too narrow, by our tests."], "structure": {"cell": {"a": 4.577, "b": 11.756, "c": 9.786, "beta": 92.48}, "sites": [["Ba", "4e", 0.2434, 0.1692, 0.4619], ["Se", "4e", 0.1852, 0.6053, 0.7436], ["Se", "4e", 0.2688, 0.5808, 0.355], ["O", "4e", 0.1169, 0.0358, 0.1578], ["O", "4e", 0.1554, 0.1566, 0.7584], ["O", "4e", 0.2335, 0.6913, 0.4598], ["O", "4e", 0.2404, 0.5585, 0.9043], ["O", "4e", 0.2887, 0.6388, 0.2001]], "relaxed_in": "r²SCAN", "starting_structure": "a calculated one from the Materials Project"}, "values": {"refractive_index_at_long_wavelengths": 1.87, "electronic_permittivity": 3.5, "refractive_index_at_589_nm": 1.91, "refractive_index_at_589_nm_by_polarisation": {"at 18° from a": 1.88, "along b": 1.9, "at 21° from c": 1.94}, "birefringence_at_long_wavelengths": 0.051, "birefringence_at_589_nm": 0.052, "abbe_number": 34, "onset_of_direct_absorption_at_1_per_μm_eV": 4.94, "onset_above_band_gap_eV": 0.02, "onset_of_direct_absorption_at_10_per_μm_eV": 5.18, "direct_absorption_at_589_nm_per_μm": 0, "efficiency_of_an_ideal_solar_cell_0.5_μm_thick_by_direct_absorption_percent": 0.0}, "ground_state": {"method": "r²SCAN", "program": "dft", "energy_above_hull_meV_per_atom": 0, "magnetic_order": "none"}, "notes_on_the_results": {"notes": ["Every transition is moved up by 0.98 eV, which makes the least direct gap 4.93 eV, as in HSE06. That is also its band gap, to within 0.02 eV.", "The transition across r²SCAN's least direct gap, at a point near k = (0.47, 0.01, 0.29), is weak: its Kane energy 2|p|²/m is 0.11 eV, as a mean over polarisations. The first transition at that point whose mean Kane energy is 1 eV or more lies 0.40 eV higher.", "Some polarisation reaches 1 per μm at 4.93 eV, and at 5.09 eV all of them do, a spread of 0.16 eV. The first polarisation lies along a and the last nearly perpendicular to the ab plane, 84° apart.", "Up to 12 eV, the mean ε₂, smoothed, has peaks of 1.8 at 5.4 eV, 3.3 at 7.5 eV, 3.5 at 9.5 eV and 4.1 at 11.3 eV.", "The onsets share the error of HSE06's gap. In our tests on crystals other than halides to which it gave 4 to 6 eV, HSE06 missed 14 measured band gaps by 0.4 eV on average, nearly always too narrow, and 28 edges of absorption by as much, either way."]}, "run_times": {"this_property": ["HSE06 single point with band energies (32 atoms, 12 k-points, bands at 4 k-points): 30 s on 16 vCPUs (AMD EPYC).", "r²SCAN single point with independent-particle optics, 2 runs (32 atoms, 36 k-points): 17 s (1 k-point for the optics, 79 empty bands) and 17 min (127 empty bands) on 16 vCPUs (AMD EPYC).", "Together these used 4.7 vCPU-hours."]}}